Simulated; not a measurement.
{"formula": "Rb2CoPdCl6", "space_group": "R-3m", "property": "relaxed structure and formation energy", "method": {"name": "r²SCAN+U (U = 2.3 eV on Co)", "program": "dft", "known_error": "On oxides and halides with a U in our tests, it missed measured formation enthalpies by 0.03 eV per atom and volumes by 1% on average. Its competing phases and elements may have used any of our builds. Put on one zero, their energies agreed within 0.13 meV per atom in nine of ten, but about one magnetic run in fifty ended in another state."}, "notes": ["A learned potential took the relaxation's first steps, and DFT finished it. No distortion of lower symmetry was looked for, except any that an order of spins or orbitals brings, so the crystal may be unstable against one.", "The hull is built from a list of measured and predicted phases of these elements, in the same method. Most of those were relaxed by a learned potential and then loosely by DFT, which in a few left the potential's cell as it was.", "The energies of the metals with a U, and of O₂, F₂ and Cl₂, each have a shift that is fitted to measured formation enthalpies.", "The formation energy is relative to bcc Rb, Co's fitted energy, fcc Pd (ferromagnetic in r²SCAN, unlike the real metal; the moments lower that metal by about 10 meV per Pd atom) and Cl₂'s fitted energy.", "Our list of phases has no other structure of this formula, so none was compared.", "r²SCAN+U can choose the wrong magnetic order, or give one to a crystal that really has none.", "With a U, an order of the d orbitals can distort a crystal far more than it really does."], "caution": "Some of these results are doubtful; see the notes after them.", "values": {"formation_energy_eV_per_atom": -1.409, "energy_above_hull_meV_per_atom": 46, "band_gap_eV": 0.64, "gap_is_direct": false, "least_direct_gap_eV": 1.07, "density_g_per_cm3": 3.73, "volume_Å3_per_atom": 24.47, "magnetic_order": "ferrimagnetic", "kind_of_order_is_decided_in_this_method": true, "net_moment_μB_per_formula_unit": 1.0, "dimensions_of_bonding": 3, "is_polar": false, "nearest_neighbours_Å": {"Co–Cl": 2.44, "Pd–Cl": 2.52, "Rb–Cl": 3.5}, "neighbours": {"Rb": "12 Cl (3 at 3.50, 3 at 3.51 and 6 at 3.52 Å) [RbCl₁₂ cuboctahedron]", "Co": "6 Cl at 2.44 Å [CoCl₆ octahedron]", "Pd": "6 Cl at 2.52 Å [PdCl₆ octahedron]", "Cl": "1 Co at 2.44 Å, 1 Pd at 2.52 Å (Co–Cl–Pd 180°) and 4 Rb (1 at 3.50, 1 at 3.51 and 2 at 3.52 Å)"}, "lowest_mixture_of_other_formulas": [{"formula": "Rb2PdCl4", "space_group": "P4/mmm", "share_of_atoms": 0.7, "formation_energy_eV_per_atom": -1.617, "structure_is_from": "the Materials Project"}, {"formula": "CoCl2", "space_group": "R-3m", "share_of_atoms": 0.3, "formation_energy_eV_per_atom": -1.074, "structure_is_from": "the Materials Project"}], "energy_above_that_mixture_meV_per_atom": 46}, "structure": {"cell": {"a": 7.03, "c": 17.151}, "sites": [["Rb", "6c", 0, 0, 0.2498], ["Co", "3a", 0, 0, 0], ["Pd", "3b", 0, 0, 0.5], ["Cl", "18h", 0.1644, 0.8356, 0.0815]], "relaxed_in": "r²SCAN+U (U = 2.3 eV on Co)", "before_relaxation": {"source": "a calculated one from the Open Quantum Materials Database", "space_group": "Fm-3m", "cell": {"a": 9.865}, "sites": [["Rb", "8c", 0.25, 0.25, 0.25], ["Co", "4a", 0, 0, 0], ["Pd", "4b", 0.5, 0.5, 0.5], ["Cl", "24e", 0.2428, 0, 0]]}}, "notes_on_the_results": {"notes": ["The crystal's structure is within 0.1 Å of space group Fm-3m.", "The crystal's relaxation began in space group Fm-3m with 10 atoms in the primitive cell, and didn't keep that symmetry.", "Through its 6 Cl, Co shares corners with 6 Pd. Through its 6 Cl, Pd shares corners with 6 Co. That count leaves out Rb.", "Occupations of the d shells' natural orbitals, out of 1 for each spin, with U = 2.3 eV on Co: Co, majority 1.00 × 3, 0.98 × 2 and minority 1.00 × 2, 0.16 × 2, 0.04.", "The electrons with a U may settle in several states, and this is the lowest that a search found in this cell. The orbitals with a U have less symmetry than the starting structure, and the atoms were free to follow.", "The band gap runs from the top of the valence bands at the zone-boundary point k = (0.5, 0, 0.5) in the minority spin to the bottom of the conduction bands at the zone-boundary point k = (0, 0.5, 1) in the other. The least direct gap within one spin lies at the zone-boundary point k = (0, 0.5, 1). Here k is in the reciprocal axes of the conventional cell.", "The crystal has moments on Pd, which has no U, and in our tests on such compounds the gap in r²SCAN+U was typically a third of HSE06's."]}, "run_times": {"relaxation_and_ground_state": ["The learned potential PET-OMat, first guess at the structure, which DFT may not use (10 atoms): 10 s on 4 vCPUs (AMD EPYC).", "r²SCAN+U single point, 2 runs (10 atoms, 4×4×4 k-mesh, spin-polarised): 21 to 32 s each on 4 vCPUs (Intel Xeon).", "r²SCAN+U search for the lowest filling of the orbitals, 3 runs (10 atoms, spin-polarised, light settings): from 18 s (2×2×2 k-mesh) to 65 s (16 k-points) on 4 vCPUs (Intel Xeon), summing to 2.0 min.", "r²SCAN+U single point, 12 runs: from 7 s (10 atoms, 4×4×4 k-mesh, light settings) to 35 s (10 atoms, 6×6×6 k-mesh, spin-polarised) on 4 vCPUs (Intel Xeon), summing to 3.0 min.", "r²SCAN+U single point, 4 runs (spin-polarised, light settings): from 23 s (20 atoms, 32 k-points) to 37 s (40 atoms, 16 k-points) on 16 vCPUs, summing to 1.8 min.", "r²SCAN+U relaxation, 4 runs (10 atoms, spin-polarised): from 10 s (4×4×4 k-mesh, 5 steps) to 15 s (4×4×4 k-mesh, 6 steps) on 16 vCPUs (Intel Xeon), summing to 52 s.", "r²SCAN+U single point with band energies (10 atoms, 196 k-points, bands at 68 k-points, spin-polarised): 18 s on 16 vCPUs (Intel Xeon).", "r²SCAN+U single point with band energies (10 atoms, 196 k-points, bands at 13 k-points, spin-polarised): 33 s on 4 vCPUs (Intel Xeon).", "Together these used 74 vCPU-minutes."]}}